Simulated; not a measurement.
{"formula": "Sc2Ti2O7", "space_group": "C2/m", "property": "effective masses", "method": {"name": "r²SCAN without spin–orbit coupling or phonons, as the bare bands' conductivity masses, averaged over each edge's carriers at 300 K", "program": "The DFT code and BoltzTraP2 26.3.1", "known_error": "We have no test on bands as narrow as its electrons', whose masses depend strongly on the functional, and whose real carriers often hop as small polarons, while in our tests the holes' masses of nine semiconductors were 13% off HSE06's."}, "notes": ["A carrier's mass is the harmonic mean over directions.", "The distance to the next band is the least at one k-point, among the states within 0.1 eV of the edge.", "Coordinates of k are in the reciprocal axes of the conventional cell.", "The remaining notes are on the crystal's structure and ground state.", "In a wide-gap oxide of Ti, V, Nb, Ta, Mo or W, the gap in r²SCAN is typically 0 to 15% below the measured edge of absorption, by our tests."], "values": {"electron_mass_mₑ": 4.5, "electron_masses_by_direction_mₑ": {"normal to the bc plane": 2.8, "along b": 5.3, "along c": 9.3}, "electron_density_of_states_mass_mₑ": 7.2, "effective_density_of_conduction_states_at_300_K_per_cm3": 4.9e+20, "conduction_bottom_at": "near k = (0.07, 0, −0.34)", "distance_to_the_next_conduction_band_eV": 0.08, "hole_mass_mₑ": 1.9, "hole_masses_by_direction_mₑ": {"at 22° from a": 0.88, "at 22° from the normal to the ab plane": 3.8, "along b": 4.7}, "hole_density_of_states_mass_mₑ": 3.8, "effective_density_of_valence_states_at_300_K_per_cm3": 1.9e+20, "valence_top_at": "zone-boundary point k = (0, 1, 0.5)", "distance_to_the_next_valence_band_eV": 0.16}, "structure": {"cell": {"a": 6.365, "b": 8.891, "c": 5.171, "beta": 100.38}, "sites": [["Sc", "4g", 0, 0.3126, 0], ["Ti", "4i", 0.2541, 0, 0.395], ["O", "2c", 0, 0, 0.5], ["O", "4i", 0.4318, 0, 0.7314], ["O", "8j", 0.2288, 0.1724, 0.1996]], "relaxed_in": "r²SCAN", "starting_structure": "a calculated one from the Materials Project"}, "ground_state": {"method": "r²SCAN", "program": "dft", "energy_above_hull_meV_per_atom": 10, "magnetic_order": "none"}, "run_times": {"this_property": ["r²SCAN single point with band energies, 2 runs (11 atoms, 75 k-points): 10 s (bands at 1 k-point) and 17 s (bands at 109 k-points) on 4 vCPUs (Intel Xeon).", "r²SCAN single point with band energies, 4 runs (11 atoms, 75 k-points): from 5 s (bands at 264 k-points) to 14 s (bands at 320 k-points) on 16 vCPUs, summing to 43 s.", "BoltzTraP2, band interpolation and Boltzmann transport (11 atoms, 7 bands, 638 irreducible k-points): 10 s on 4 vCPUs (AMD EPYC).", "Together these used 14 vCPU-minutes."]}}